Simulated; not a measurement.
{"formula": "Dy4Sb3", "space_group": "I-43d", "property": "plasma frequency and Fermi velocity", "method": {"name": "r²SCAN+rVV10", "program": "Our DFT code and BoltzTraP2 26.3.1", "known_error": "In our tests on 28 metals, its plasma frequencies missed the measured ones by 13% in the median and were mostly too high, most of all in the magnets Fe and FeSn, at 1.7 and 2.6 times the measured."}, "notes": ["BoltzTraP2 interpolated the bands from 34 irreducible k-points. The sums over the Fermi surface are at 300 K, without spin–orbit coupling. The plasma frequency is Drude's, unscreened. All electrons are taken to have one mean free path λ, which isn't calculated. Correlations that make electrons heavier are left out.", "The remaining notes are on the crystal's structure and ground state.", "Dy is calculated as trivalent, with its 4f electrons held in the core, so their moment and levels are left out. Its PAW file is pslibrary's, regenerated with an added f projector that was set by agreement with VASP.", "The ground state's values with spin–orbit coupling are our DFT code's without it, plus the changes that VASP finds in r²SCAN, since our DFT code can't add it with our PAW files that hold 4f electrons in the core."], "structure": {"cell": {"a": 9.115}, "sites": [["Dy", "16c", 0.0721, 0.0721, 0.0721], ["Sb", "12a", 0.375, 0, 0.25]], "relaxed_in": "r²SCAN+rVV10", "starting_structure": "a calculated one from the Materials Project"}, "values": {"plasma_frequency_eV": 2.4, "rms_fermi_velocity_1e5_m_per_s": 2.53, "resistivity_times_mean_free_path_1e-16_ohm_m2": 22.9}, "ground_state": {"method": "r²SCAN+rVV10", "program": "our DFT code", "energy_above_hull_meV_per_atom": 36, "magnetic_order_without_4f_moments": "none"}, "notes_on_the_results": {"notes": ["On their own k-mesh, these sums have 0.93 states per eV and atom at the Fermi level."]}, "run_times": {"this_property": ["Our DFT code, r²SCAN+rVV10 single point with band energies (14 atoms, 5×5×5 k-mesh, bands at 16 k-points): 25 s on 4 vCPUs (AMD EPYC).", "Our DFT code, r²SCAN+rVV10 single point with band energies, 2 runs (14 atoms, 5×5×5 k-mesh): 15 s (bands at 34 k-points) and 52 s (bands at 320 k-points) on 16 vCPUs (AMD EPYC).", "BoltzTraP2, band interpolation and Boltzmann transport, 2 runs (14 atoms, 6 bands): 4 s (16 irreducible k-points) and 4 s (34 irreducible k-points) on 4 vCPUs (AMD EPYC).", "Together these used 20 vCPU-minutes."]}}